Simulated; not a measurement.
{"formula": "NiI2", "space_group": "R-3m", "property": "the electronic and static permittivities, Born charges and optical vibrations at Γ", "method": {"name": "the dielectric response, starting from the crystal as relaxed in r²SCAN+rVV10", "program": "our DFT code", "run_in": "PBEsol+U", "as_run": ["Perturbation theory here doesn't take r²SCAN+rVV10 with spin, so the crystal was relaxed again in PBEsol+U, with a U of 6.2 eV on Ni. Its cell is then 1.2% larger, and its gap on the k-mesh is 1.28 eV."], "in_general": "Perturbation theory gives the electronic permittivity and Born charges, without dispersion corrections. Where it can't take the ground state's functional, the crystal is relaxed in another. Harmonic vibrations give the ions' part. Against measurements, r²SCAN's electronic permittivity was typically 5% off (HSE06's 2%), at worst 31% high or 66% low, and the top frequency 3%. Across 120 crystals, r²SCAN's static permittivity was typically 4% off below 20, and 21% above. Our DFT code gives the electrons' response and force constants. A repeat uses VASP. Our own scripts take slopes where VASP gives only forces or Berry phases, impose symmetry and sum rules, find the modes, and apply Gonze and Lee's formulas.", "caveats": ["In our tests on other crystals, without a U, PBEsol's electronic permittivity was typically 10% above measurement, and more at narrow gaps."]}, "notes": ["Our DFT code calculated the response to a field and the vibrations at Γ by perturbation theory in PBEsol+U, for the relaxed crystal, in its magnetic order."], "structure": {"cell": {"a": 3.928, "c": 19.697}, "sites": [["Ni", "3a", 0, 0, 0], ["I", "6c", 0, 0, 0.2557]], "relaxed_in": "r²SCAN+rVV10", "starting_structure": "a calculated one from the Materials Project"}, "values": {"electronic_permittivity": 6.46, "static_permittivity": 7.9, "refractive_index": 2.542, "birefringence": 0.38, "lowest_optical_vibration_at_Γ_in_cm⁻¹": 68, "highest_vibration_at_Γ_without_the_longitudinal_shift_in_cm⁻¹": 186, "highest_vibration_at_Γ_with_the_longitudinal_shift_in_cm⁻¹": 189}, "notes_on_the_results": {"notes": ["Perturbation theory here doesn't take r²SCAN+rVV10 with spin, so the crystal was relaxed again in PBEsol+U, with a U of 6.2 eV on Ni. Its cell is then 1.2% larger, and its gap on the k-mesh is 1.28 eV. In our tests on other crystals, without a U, PBEsol's electronic permittivity was typically 10% above measurement, and more at narrow gaps.", "Electronic permittivity ε∞, with the ions held: 7.09 in the plane of a and b and 5.21 along c, with a mean of 6.46. Well below the gap and above the vibrations, the mean gives a refractive index of 2.542, and the birefringence is 0.380, with the lower index for a field along c.", "Born charges in e, as means over directions: Ni +1.61 (principal values +0.77, +2.02 and +2.02), I −0.80 (principal values −1.01, −1.01 and −0.39).", "Static permittivity, with the ions free and the cell held: 9.07 in the plane of a and b and 5.41 along c, with a mean of 7.85. Of the 1.39 that the ions add to the mean, 1.32 comes from the vibration at 155 cm⁻¹ (kinetic energy 81% Ni and 19% I). The polar vibrations' mean frequency, weighted by what each adds and taken over inverse squares, is 156 cm⁻¹.", "Optical vibrations at Γ, without the longitudinal shift, in cm⁻¹: 68 (×2), 122, 155* (×2), 186*. Those marked * are infrared-active. The lowest one's kinetic energy is 100% I, and the highest one's 81% Ni and 19% I. With the field that a long polar wave brings, the highest frequency in any direction is 189 cm⁻¹."]}, "run_times": {"this_calculation": ["Our DFT code, PBEsol+U single point (6 atoms, 64 k-points, spin-polarised): 4 s on 4 vCPUs (AMD EPYC).", "Our DFT code, PBEsol+U relaxation, 2 runs (6 atoms, spin-polarised): 28 s (64 k-points, 10 steps) and 28 s (256 k-points, 4 steps) on 4 vCPUs (AMD EPYC).", "Our DFT code, PBEsol+U single point with band energies, 5 runs (6 atoms, 256 k-points, spin-polarised): from 8 s (bands at 12 k-points) to 16 s (bands at 53 k-points) on 4 vCPUs (AMD EPYC), summing to 61 s.", "Our DFT code, PBEsol+U DFPT Γ-point phonons, permittivity and Born charges with their ground state (6 atoms, 128 k-points, 128-point k-mesh for the field's response in a reduced basis, spin-polarised): 6.9 min on 16 vCPUs (AMD EPYC).", "Together these used 2.0 vCPU-hours."]}}